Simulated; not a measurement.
{"formula": "Co4GaGe3", "space_group": "R3", "property": "orbital make-up of the electronic states", "method": {"name": "r²SCAN, with Löwdin's projections of the states", "program": "our DFT code", "known_error": "In our tests on 61 crystals, our DFT code and VASP agreed within 0.05 eV on a centre and 1 point on a share nine times in ten, but another choice of orbitals often changes a share by 10 to 60% of itself, and typically moves a centre by 0.1 eV, or by 0.3 for an early metal's d and 0.7 for a metal's p."}, "notes": ["Our DFT code projects the states on free atoms' orbitals, made orthogonal by Löwdin's method, and our own script averages over energy, so counts and shares are approximate.", "A shell's centre is the mean energy of the middle 80% of its filled states, over all its element's atoms, and its marks are the means around their 10% and 90% points. Its count includes its share of the bonds, so a formally empty shell has one too.", "Energies are from the Fermi level, and states are counted down to −12 eV, or −17 for Ga 4s, Ga 4p, Ge 4s and Ge 4p. A shell may have gaps between its marks, so its centre is a mean and needn't be a level. Weight in a distant band can pull a mark far out, and the centre too.", "Densities of states are of both spins, and are converged to about 5%, except beside narrow peaks and in dips. Those at the Fermi level are averaged over about 0.1 eV, so beside a steep edge they take in its tail.", "The rest of the states lies in shells that aren't named, such as most elements' outer s, or in no orbital, as between the atoms. Most metals' empty p shells aren't projected on, so their neighbours' counts and shares take in part of that weight.", "The remaining notes are on the crystal's structure and ground state.", "r²SCAN puts the magnetic metals Cr, Fe and Co too low in energy beside many of their compounds, so one that has been made can seem unstable, most of all where that element is among its competing phases.", "r²SCAN can give a metal moments that are too large, or that the real one lacks, and can choose the wrong order."], "structure": {"cell": {"a": 6.487, "c": 8.068}, "sites": [["Co", "3a", 0, 0, 0], ["Co", "9b", 0.0124, 0.2566, 0.4792], ["Ga", "3a", 0, 0, 0.7016], ["Ge", "9b", 0.1021, 0.713, 0.913]], "relaxed_in": "r²SCAN", "starting_structure": "a calculated one from the Materials Project"}, "values": {"filled_shells": {"Co 3d": {"electrons_per_atom": 8.0, "centre_eV": -2.29, "lower_mark_eV": -4.3, "upper_mark_eV": -1.0}, "Ga 4s": {"electrons_per_atom": 1.2, "centre_eV": -7.47, "lower_mark_eV": -11.5, "upper_mark_eV": -3.0}, "Ga 4p": {"electrons_per_atom": 2.3, "centre_eV": -4.94, "lower_mark_eV": -11.1, "upper_mark_eV": -1.6}, "Ge 4s": {"electrons_per_atom": 1.4, "centre_eV": -9.61, "lower_mark_eV": -12.7, "upper_mark_eV": -3.9}, "Ge 4p": {"electrons_per_atom": 2.9, "centre_eV": -4.92, "lower_mark_eV": -9.5, "upper_mark_eV": -1.9}}, "states_at_the_fermi_level_per_eV_per_atom": 0.19, "mean_states_per_eV_per_atom_in_ranges_from_the_fermi_level": {"−1.5 to 0 eV": 0.75, "−0.3 to 0 eV": 0.19, "0 to 0.3 eV": 0.31, "0 to 1.5 eV": 0.49}, "shares_at_the_fermi_level_percent": {"Co 3d": 54, "Ge 4p": 25, "Ge 4s": 7, "Ga 4p": 7, "Ga 4s": 2, "the rest": 5}, "states_at_the_fermi_level_per_eV_per_atom_of_its_element": {"Co 3d": 0.21, "Ga 4s": 0.031, "Ga 4p": 0.1, "Ge 4s": 0.035, "Ge 4p": 0.13}}, "ground_state": {"method": "r²SCAN", "program": "our DFT code", "energy_above_hull_meV_per_atom": 39, "magnetic_order": "ferromagnetic"}, "notes_on_the_results": {"notes": ["Within 1.5 eV of the Fermi level the density of states, per eV and atom and averaged over about 0.1 eV, is highest (1.63) at the lower end of that range. Within 1.5 eV of the Fermi level it is lowest (0.18) at −0.25 eV."]}, "run_times": {"this_property": ["Our DFT code, r²SCAN single point with density of states (8 atoms, 8×8×8 k-mesh, 14×14×14 k-mesh for the density of states, spin-polarised): 84 s on 16 vCPUs (AMD EPYC)."]}}